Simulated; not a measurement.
{"formula": "Cs6Br5Cl", "space_group": "C2/m", "property": "relaxed structure and formation energy", "method": {"name": "r²SCAN+rVV10", "program": "dft"}, "notes": ["A learned potential took the relaxation's first steps, and DFT finished it. No distortion of lower symmetry was looked for, except any that an order of spins or orbitals brings, so the crystal may be unstable against one.", "The hull is built from a list of measured and predicted phases of these elements, in the same method. Most of those were relaxed by a learned potential and then loosely by DFT, which in a few left the potential's cell as it was.", "A label such as Cs1 counts that element's sites, in the structure's order.", "The formation energy is relative to bcc Cs, solid Br₂ and Cl₂ molecules.", "Our list of phases has no other structure of this formula, so none was compared.", "The gap of a halide in r²SCAN+rVV10 is typically 25 to 35% too narrow, by our tests."], "values": {"formation_energy_eV_per_atom": -2.064, "energy_above_hull_meV_per_atom": 43, "cohesive_energy_eV_per_atom": 3.18, "band_gap_eV": 4.9, "gap_is_direct": true, "least_direct_gap_eV": 4.9, "density_g_per_cm3": 3.7, "volume_Å3_per_atom": 46.12, "magnetic_order": "none", "dimensions_of_bonding": 3, "is_polar": false, "nearest_neighbours_Å": {"Cs–Cl": 3.51, "Cs–Br": 3.58}, "neighbours": {"Cs1": "1 Cl at 3.51 Å and 5 Br (2 at 3.59, 2 at 3.61 and 1 at 3.66 Å) [CsClBr₅ octahedron]", "Cs2": "1 Cl at 3.51 Å and 5 Br at 3.58 to 3.63 Å [CsClBr₅ octahedron]", "Br1": "6 Cs (4 at 3.58 and 2 at 3.66 Å)", "Br2": "6 Cs (2 at 3.58, 2 at 3.61 and 2 at 3.63 Å)", "Br3": "6 Cs (4 at 3.59 and 2 at 3.60 Å)", "Cl": "6 Cs at 3.51 Å"}, "lowest_mixture_of_other_formulas": [{"formula": "CsBr", "space_group": "Pm-3m", "share_of_atoms": 0.833, "formation_energy_eV_per_atom": -2.06, "structure_is_from": "the Materials Project"}, {"formula": "CsCl", "space_group": "Pm-3m", "share_of_atoms": 0.167, "formation_energy_eV_per_atom": -2.341, "structure_is_from": "the Materials Project"}], "energy_above_that_mixture_meV_per_atom": 43}, "structure": {"cell": {"a": 8.786, "b": 15.216, "c": 8.783, "beta": 109.5}, "sites": [["Cs", "4i", 0.2572, 0, 0.747], ["Cs", "8j", 0.2443, 0.3372, 0.7451], ["Br", "2a", 0, 0, 0], ["Br", "4g", 0, 0.3302, 0], ["Br", "4h", 0, 0.1659, 0.5], ["Cl", "2d", 0, 0.5, 0.5]], "relaxed_in": "r²SCAN+rVV10", "before_relaxation": {"source": "a calculated one from the Alexandria database", "space_group": "C2/m", "cell": {"a": 8.984, "b": 15.544, "c": 8.988, "beta": 109.46}, "sites": [["Cs", "4i", 0.2568, 0, 0.7455], ["Cs", "8j", 0.2449, 0.3373, 0.7463], ["Br", "2a", 0, 0, 0], ["Br", "4g", 0, 0.3316, 0], ["Br", "4h", 0, 0.1666, 0.5], ["Cl", "2d", 0, 0.5, 0.5]]}}, "notes_on_the_results": {"notes": ["The relaxed crystal is itself among the listed phases, one from Alexandria.", "No moments survive from a start with parallel spins.", "The band gap is direct, at Γ."], "on_the_method": {"known_error": "On compounds with a large volume per atom in our tests, it missed measured formation enthalpies by 0.06 eV per atom and volumes by 1.7% on average. Its competing phases and elements may have used any of our builds. Put on one zero, their energies agreed within 0.13 meV per atom in nine of ten, but about one magnetic run in fifty ended in another state."}}, "run_times": {"relaxation_and_ground_state": ["The learned potential PET-MAD, first guess at the structure, which DFT may not use (12 atoms): 12 s on 4 vCPUs (AMD EPYC).", "r²SCAN+rVV10 single point (12 atoms, 3×3×3 k-mesh, spin-polarised): 15 s on 16 vCPUs (Intel Xeon).", "r²SCAN+rVV10 relaxation, 2 runs (12 atoms): 6 s (80 k-points, 2 steps) and 14 s (3×3×3 k-mesh, 5 steps) on 16 vCPUs.", "r²SCAN+rVV10 single point with band energies, 2 runs (12 atoms, 3×3×3 k-mesh): 8 s (bands at 23 k-points) and 13 s (bands at 52 k-points) on 16 vCPUs (Intel Xeon).", "Together these used 16 vCPU-minutes."]}}